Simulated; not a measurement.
{"formula": "Al2VO5", "space_group": "Cmcm", "property": "quasiparticle band gap", "method": {"name": "G₀W₀ from HSE06, without phonons or spin–orbit coupling, but for the values that name the coupling", "program": "VASP 6.6.1", "known_error": "In our tests on 15 magnetic insulators of 3d metals, G₀W₀ from HSE06 was within 0.45 eV of the measured gap, mostly an optical one, in five of divalent manganese, and 0.8 to 1.8 eV too wide in the others, but in one more, which r²SCAN leaves nearly without a gap, it was 1.1 eV too narrow."}, "notes": ["The d orbitals of V are filled as in the ground state, but neither HSE06 nor G₀W₀ has a U.", "The least direct gap is taken within one spin.", "Excitations within a partly filled d shell can absorb light far below this gap.", "VASP gives the quasiparticle levels, in the ground state's magnetic order, and our own scripts extrapolate them in k-points and basis and interpolate them between k-points.", "Coordinates of k are in the reciprocal axes of the conventional cell.", "The remaining notes are on the crystal's structure and ground state.", "r²SCAN+U can choose the wrong magnetic order, or give one to a crystal that really has none.", "A U can give moments to a compound with one d electron that really has none, as it does the metal SrVO₃, and VO₂, whose ions really pair."], "caution": "Some of these results are doubtful; see the notes after them.", "values": {"band_gap_eV": 2.83, "gap_type": "indirect, but nearly direct", "valence_top_at": "near k = (0.17, 1, 0.08)", "conduction_bottom_at": "zone-boundary point k = (0, 1, 0)", "least_direct_gap_eV": 2.85, "least_direct_gap_at": "zone-boundary point k = (0, 1, 0)", "numerical_error_eV": 0.19, "band_gap_with_spin_orbit_eV": 2.82, "band_gap_in_HSE06_eV": 2.27, "distance_between_the_two_spins'_valence_tops_eV": 1.83, "distance_between_the_two_spins'_conduction_bottoms_eV": 0.67, "quasiparticle_weight_at_valence_top": 0.76, "quasiparticle_weight_at_conduction_bottom": 0.76}, "structure": {"cell": {"a": 3.546, "b": 9.329, "c": 9.71}, "sites": [["Al", "8f", 0, 0.1411, 0.0552], ["V", "4c", 0, 0.8209, 0.25], ["O", "4c", 0, 0.2468, 0.25], ["O", "8f", 0, 0.0451, 0.6158], ["O", "8f", 0, 0.3122, 0.569]], "relaxed_in": "r²SCAN+U (U = 1 eV on V)", "starting_structure": "a calculated one from the Alexandria database"}, "ground_state": {"method": "r²SCAN+U", "program": "our DFT code", "energy_above_hull_meV_per_atom": 41, "band_gap_eV": 0.69, "magnetic_order": "ferromagnetic", "kind_of_order_is_decided_in_this_method": false}, "notes_on_the_results": {"notes": ["Both edges belong to the majority spin.", "Other k-points, in another valley or along a flat band, lie so near an edge in energy that whether the gap is direct is too close to tell.", "The valence top of the majority spin lies 1.83 eV above the other spin's, and the conduction bottom of the majority spin lies 0.67 eV below the other spin's. The two bottoms lie 0.86 eV apart in r²SCAN+U and 0.73 eV apart in HSE06.", "By their charge within the atoms' spheres, at the nearest k-points that were calculated, the states at the top are 60% V d and 27% O p, and those at the bottom 74% V d. Those at the other spin's bottom are 76% V d. In these runs HSE06's own gap is 2.27 eV. The electrons' permittivity ε∞, in the RPA on HSE06's orbitals, is 3.4 on the finest mesh. The quasiparticles' weights Z are 0.76 at the top and 0.76 at the bottom.", "Convergence: meshes of 5 and 24 k-points, with the screening and the empty bands cut off at 100 eV, put the two edge states 2.75 eV apart. Extrapolating the mesh changes that by −0.01 eV, and extrapolating the basis by +0.08 eV. These steps are numerical, and only their sum is G₀W₀'s gap. The basis's effect was found by G₀W₀ from r²SCAN+U on a coarse mesh, with cutoffs of up to 350 eV, and carried to these states by a fit on their orbitals. The gap's numerical error is about ±0.19 eV, mostly from the basis. The error of the conduction bottoms' distance is about ±0.18 eV.", "With spin–orbit coupling and the spins along c, the gap is 2.82 eV and the two spins' conduction bottoms lie 0.68 eV apart. The shifts are those of like states in self-consistent r²SCAN+U, at the edges' k-points and others near them in energy. That run has a U of 4 eV, starts from the collinear filling of the d orbitals, and tries no other.", "The remaining notes are on the crystal's structure and ground state.", "The magnetic order is undecided, since the lowest states are too close to rank with confidence.", "The gap depends on the order: in r²SCAN+U and on the same k-points, another state, with opposed spins and no net moment, has a gap that is 0.11 eV wider."]}, "run_times": {"this_property": ["Our DFT code, r²SCAN+U single point with band energies (16 atoms, 320 k-points, bands at 8 k-points, spin-polarised): 11 s on 16 vCPUs (AMD EPYC)."]}}